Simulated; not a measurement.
{"formula": "CsAgCuCl4", "space_group": "P2_1/m", "property": "magnetic ground state among collinear orders", "method": {"name": "r²SCAN+U+rVV10 (U = 3 eV on Cu)", "program": "dft", "known_error": "It can choose the wrong order, or give one to a crystal that really has none, and on three antiferromagnets of divalent Cu in our tests, r²SCAN with a U made the strongest coupling 1.3 to 1.9 times the measured one. Its competing phases and elements may have used any of our builds. Put on one zero, their energies agreed within 0.13 meV per atom in nine of ten, but about one magnetic run in fifty ended in another state."}, "notes": ["The moments are spins alone, and a site's is that within a sphere whose radius is about 0.4 of its atom's shortest bond.", "A label such as Cl1 counts that element's sites, in the structure's order.", "In our tests on five chlorides and bromides, the gap in r²SCAN with a U was up to 1.5 eV too narrow.", "Where Cu is beyond divalent, the gap and the moments can be false: r²SCAN with a U gave both to LaCuO₃, whose films are paramagnetic metals (Wang et al., arXiv:2504.07369, 2025)."], "caution": "Some of these results are doubtful; see the notes after them.", "values": {"magnetic_order": "antiferromagnetic", "kind_of_order_is_decided_in_this_method": false, "net_moment_μB_per_formula_unit": 0.0, "site_moments_μB": {"Ag": [0.1, -0.1], "Cu": [0.53, -0.53], "Cl1": [0.07, -0.07], "Cl2": [0.1, -0.1], "Cl3": [0.03, -0.03]}, "list_of_orders": [{"order": "spins opposed in none of the Cu–Cu pairs at 5.57 Å, none at 5.71 Å and all at 6.55 Å", "energy_meV_per_magnetic_atom": -0.3}, {"order": "spins opposed in half of the Cu–Cu pairs at 5.57 Å, half at 5.71 Å and half at 6.55 Å", "energy_meV_per_magnetic_atom": -0.2}, {"order": "the ground state's order (spins opposed in all of the Cu–Cu pairs at 5.57 Å, all at 5.71 Å and all at 6.55 Å)", "energy_meV_per_magnetic_atom": -0.1}, {"order": "parallel spins", "energy_meV_per_magnetic_atom": 0}]}, "structure": {"cell": {"a": 5.956, "b": 7.157, "c": 9.11, "beta": 108.01}, "sites": [["Cs", "2e", 0.2261, 0.25, 0.4114], ["Ag", "2e", 0.6122, 0.25, 0.9829], ["Cu", "2e", 0.1518, 0.25, 0.8165], ["Cl", "2e", 0.0505, 0.25, 0.0312], ["Cl", "2e", 0.8224, 0.25, 0.6232], ["Cl", "4f", 0.3725, -0.0044, 0.78]], "relaxed_in": "r²SCAN+U+rVV10 (U = 3 eV on Cu)", "starting_structure": "a calculated one from the Alexandria database"}, "ground_state": {"method": "r²SCAN+U+rVV10", "program": "dft", "energy_above_hull_meV_per_atom": 71}, "notes_on_the_results": {"notes": ["By their coarse meshes of k-points, the list's energies can be several meV off.", "The lowest orders that were compared lie within 1 meV per magnetic atom of each other, so in this method the crystal would order only below about 10 K, if at all, unless other pairs of spins couple more strongly.", "Started from a learned potential's guess instead, DFT relaxes the crystal into another form, with space group P2_1/m and 27.10 Å³ per atom, which is 5 meV per atom lower. That form is antiferromagnetic, with moments of up to 0.51 μB within atomic spheres.", "The magnetic order is undecided, since the lowest states are too close to rank with confidence. One of them has a net moment of 1.0 μB per formula unit, and the values are for another. Spins are opposed in all of the Cu–Cu pairs at 5.57 Å and in all at 5.71 Å. The spins form alternating (010) layers, 3.6 Å apart.", "This is the lowest state found from 12 collinear starts. The list's distances and energies, per Cu, are from rougher runs with fewer k-points, on the structure relaxed from parallel spins. With the full k-points, and relaxed only where that promised a gain, this state lies 0.1 meV per Cu below parallel spins. Relaxing this order promised next to no gain, so its structure is the one to which the parallel start relaxed. The order that is lowest in the list has no final run to set against this one, so the pattern of the opposed spins is in doubt. The gap depends on the order: in r²SCAN+U+rVV10 and on the same k-points, another state, with a net moment of 1.0 μB per formula unit, has a gap that is 0.21 eV narrower. The list leaves out further states, from +0.3 up.", "The electrons with a U may settle in several states, and this is the lowest that a search found in this cell."]}}